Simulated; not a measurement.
{"formula": "YScPt4Ga2", "space_group": "P-6m2", "property": "electric field gradients and quadrupole couplings", "method": {"name": "r²SCAN", "program": "dft", "known_error": "These runs use's own PAW data, which differ from the ground state's."}, "notes": ["The gradients are for atoms at rest. Vzz is the tensor's principal value of largest size. A coupling is the size of eQVzz/h, for the isotope's tabulated quadrupole moment Q (Stone, IAEA, INDC(NDS)-0833, 2021). A site's number counts its element's sites in the structure's order.", "Spin–orbit coupling is left out, which can move the gradients at and beside Pt. In our tests it moved some heavy elements' by next to nothing, and Bi's in Bi₂Se₃ by over half."], "caution": "Some of these results are doubtful; see the notes after them.", "values": {"sites": {"Y": {"Vzz_1e21_V_per_m2": -4.88, "asymmetry": 0.0}, "Sc": {"Vzz_1e21_V_per_m2": -1.89, "asymmetry": 0.0, "isotope": "45Sc", "quadrupole_coupling_size_MHz": 10.0, "highest_NQR_line_MHz": 2.15}, "Pt1": {"Vzz_1e21_V_per_m2": -18.1, "asymmetry": 0.0, "Vzz_axis": "along c (towards a neighbouring Pt)"}, "Pt2": {"Vzz_1e21_V_per_m2": -6.24, "asymmetry": 0.0, "Vzz_axis": "along c"}, "Ga": {"Vzz_1e21_V_per_m2": 8.76, "asymmetry": 0.0, "isotope": "69Ga", "quadrupole_coupling_size_MHz": 36.2, "highest_NQR_line_MHz": 18.1}}}, "structure": {"cell": {"a": 4.305, "c": 8.908}, "sites": [["Y", "1a", 0, 0, 0], ["Sc", "1d", "1/3", "2/3", 0.5], ["Pt", "2g", 0, 0, 0.3442], ["Pt", "2h", "1/3", "2/3", 0.1739], ["Ga", "2i", "2/3", "1/3", 0.2567]], "relaxed_in": "r²SCAN", "starting_structure": "a calculated one from the Open Quantum Materials Database"}, "ground_state": {"method": "r²SCAN", "program": "dft", "energy_above_hull_meV_per_atom": 20, "magnetic_order": "none"}, "notes_on_the_results": {"notes": ["By Löwdin's projections in the DFT code, Pt1's d orbitals hold 9.04 electrons, and dxy + dx²−y² − (dxz + dyz)/2 − dz² is −0.08, with z along the axis of Vzz; Pt2's d orbitals hold 9.04 electrons, and dxy + dx²−y² − (dxz + dyz)/2 − dz² is −0.09, with z along the axis of Vzz. These counts move charge from anions to cations, so they compare only between sites with like neighbours, and to about 0.03 electron. A positive imbalance makes Vzz more positive, but uneven p orbitals, which aren't counted, often outweigh it.", "The gradient at Pt1 and Pt2 is what is left of large parts that cancel.", "At Y, Sc and Ga, a coarser mesh of k-points may change the gradient by up to a quarter, or by 0.04 × 10²¹ V/m² where it is small.", "We haven't compared a gradient at Pt1 and Pt2 with measurement, so the known error doesn't cover it."]}, "run_times": {"this_property": ["r²SCAN single point with electric field gradients (8 atoms, 3,249 k-points): 82 s on 4 vCPUs (Intel Xeon).", "r²SCAN single point with electric field gradients on a coarser k-mesh as a check (8 atoms, 1,575 k-points): 26 s on 4 vCPUs (Intel Xeon).", "r²SCAN single point (8 atoms, 864 k-points): 36 s on 4 vCPUs (AMD EPYC).", "Together these used 9.6 vCPU-minutes."]}}